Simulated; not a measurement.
{"material": "A monolayer of NbOClI (Cl above, I below), of NbOI₂'s type", "series": ["Monolayers of NbOI₂'s type, with X, Cl and I (Cl above, I below): the element X changes", "Monolayers of NbOI₂'s type, with Nb, X and I (X above, I below): the element X changes", "Monolayers of NbOI₂'s type, with Nb, Cl and X (Cl above, X below): the element X changes"], "method": "Plane-wave PAW DFT in VASP, with static nuclei and a dipole correction, for a free-standing layer. It's relaxed in r²SCAN+rVV10 at 700 eV and 8×6 k-points, and everything is relaxed again in each of r²SCAN, PBEsol and LDA. The polar form's lattice is relaxed. HSE06 gives single points on the r²SCAN+rVV10 structures, at 450 eV and 6×4 k-points. Levels are generalised Kohn–Sham ones, on the mesh and the lines of symmetry, or for HSE06 on its mesh and at the main method's edges and valleys. Spin–orbit coupling is left out unless it's named, and starts with spin were tried in r²SCAN+rVV10. The layer's type of structure is assumed, and it may never have been made in that form. The polar form is tested by shaking it and relaxing it again without symmetry, in one cell. A reversal is the same in every cell, on the polar form's lattice. Its path is a climbing-image elastic band without symmetry, by way of the lowest of several forms that lie midway between the polarities. Any other of those that lies under that band's top gets a band too, and the lowest top, to within 1%, is the barrier. It's tested for a lower way beside it, by its curvatures or, if it's a midway form, by a shake. HSE06's barrier is only the highest of its energies at the summits and wells of r²SCAN+rVV10's path, and not its own saddle's. Real layers switch by nuclei and moving walls, so the barrier gives no coercive field or Curie temperature. The FFT grids are set by hand, so that compared runs share them, and VASP warns wherever one is under its accurate size.", "definitions": "The layer has metal–oxygen chains along x, which halogens bridge along y, in a rectangular cell of 8 atoms. Its polar shift is the metals' along x, from midway between their oxygens. The pairing is the difference between the long and short metal–metal distances along y. The polarisation is the dipole per area, from Berry phases on the straight way from no shift, and the effective charge is a metal's share of that dipole over the shift. The potential's step is the electrostatic potential in the vacuum above less that below, and so is positive where the dipole points up. An electron's vacuum level is that much higher below than above. The barrier is the top of the path over the polar form, with that form's lattice held.", "known_errors": ["Against measurements, r²SCAN+rVV10's mean absolute error, as a share of their mean, is 0.4% for lattice constants (16 values; 8% in changes between like cases, with 15 of 16 the right way; mark met); 21% for polar displacements in the types of NbOI₂ and CuInP₂S₆ (8 values, mostly too low; 33% in changes between like cases, with 5 of 5 the right way; mark missed); 5% for the metals' pairing in NbOI₂'s type (3 values, mostly too high; 16% in changes between like cases, with 3 of 3 the right way; mark met); and it's right on whether one cell is polar, antipolar or centred for 17 of 17 compounds (mark met). The marks are our own, and were set beforehand. Nearly all those measurements are of bulk crystals, and some at room temperature. They don't include the lattices of SnS, SnSe, GeS or GeSe, on which the methods differ far more.", "Polarisations and barriers weren't checked against measurements. In an early sample of these monolayers, r²SCAN+rVV10's barriers differ from the RPA's by 4.6% (4 cases, mostly above, and 8% at worst). A barrier depends steeply on the lattice. Repeats with other shakes and four times the search found no lower form, and moved the relaxed barriers by up to 0.2 meV a cell in SnS, GeSe and In₂Se₃, and 2.5 meV (0.9%) in CuInP₂S₆.", "In an early sample, Quantum ESPRESSO differs from VASP by 0.1% (2 cases, mostly below, and 0.8% at worst) in the polarisation, and 3.0% (2 cases, and 47% at worst) in the barrier. Each such percentage is the sum of the differences' sizes over the sum of the values'. A later case can differ by more than the sample's worst.", "Band edges and gaps weren't checked against measurements. These methods' gaps, HSE06's included, are usually under a free layer's quasiparticle gap."], "verdict": {"r²SCAN+rVV10": "The polar form is a local minimum.", "r²SCAN": "The polar form is a local minimum.", "PBEsol": "The polar form is a local minimum.", "LDA": "It has no polar well of 0.1 meV a cell or more.", "methods_agree_on_whether_it_has_a_stable_polar_form": "no"}, "form_relaxed_from_a_polar_start": {"r²SCAN+rVV10": {"lattice_A": [3.877, 7.149], "thickness_A": 4.24, "polar_shift_A": 0.109, "pairing_A": 1.086}, "r²SCAN": {"lattice_A": [3.895, 7.182], "thickness_A": 4.23, "polar_shift_A": 0.129, "pairing_A": 1.095}, "PBEsol": {"lattice_A": [3.862, 7.11], "thickness_A": 4.2, "polar_shift_A": 0.084, "pairing_A": 1.056}, "LDA": {"lattice_A": [3.822, 7.053], "thickness_A": 4.18, "polar_shift_A": 0.0, "pairing_A": 1.042}, "r²SCAN+rVV10_bonds_A": ["Nb: 1 O at 1.83, 1 O at 2.05, 1 Cl at 2.47, 1 Cl at 2.59, 1 I at 2.75, 1 I at 2.86"], "polarisation_pC_per_m": {"r²SCAN+rVV10": 123.0, "r²SCAN": 141.0, "PBEsol": 101.0, "HSE06": 120.0}, "effective_charge_e": {"r²SCAN+rVV10": 9.8, "r²SCAN": 9.6, "PBEsol": 10.3, "HSE06": 9.5}, "potential's_step_V": {"r²SCAN+rVV10": -1.042, "r²SCAN": -1.039, "PBEsol": -1.001, "LDA": -0.999, "HSE06": -1.056}, "gap_eV": {"r²SCAN+rVV10": 1.041, "r²SCAN": 1.075, "PBEsol": 0.708, "PBEsol with spin–orbit coupling": 0.69, "LDA": 0.565, "HSE06": 1.748}, "valence_and_conduction_edges_against_the_vacuum_above_eV": {"r²SCAN+rVV10": [-6.369, -5.328], "r²SCAN": [-6.353, -5.278], "PBEsol": [-6.038, -5.33], "PBEsol with spin–orbit coupling": [-6.023, -5.333], "LDA": [-6.208, -5.643], "HSE06": [-6.823, -5.076]}, "their_places": {"r²SCAN+rVV10": ["X", "Y"], "PBEsol with spin–orbit coupling": ["0.25 of the way from X to S", "Γ"], "HSE06": ["X", "Y"]}}, "other_forms'_energies_on_that_lattice_meV_per_cell": {"with no polar shift": {"r²SCAN+rVV10": 24.13, "r²SCAN": 44.66, "PBEsol": 8.98, "LDA": -0.01, "HSE06": 59.57}, "with the cell's two metals shifted opposite ways": {"r²SCAN+rVV10": 4.04, "r²SCAN": 5.4, "PBEsol": 1.74, "LDA": "relaxes to no shift"}, "antipolar, with alternate rows of cells reversed": {"r²SCAN+rVV10": 0.0, "r²SCAN": 0.1, "PBEsol": -0.2}}, "other_forms'_energies_on_their_own_lattices_meV_per_cell": {"with no polar shift": {"r²SCAN+rVV10": 11.3, "r²SCAN": 19.96, "PBEsol": 4.07, "LDA": -0.01}, "with the cell's two metals shifted opposite ways": {"r²SCAN+rVV10": 1.24, "r²SCAN": 1.93, "PBEsol": 0.16, "LDA": "relaxes to no shift"}}, "reversal_with_the_lattice_held": {"barrier_meV_per_cell": {"r²SCAN+rVV10": 12.85, "r²SCAN": 23.23, "PBEsol": 4.82, "HSE06": 31.03}, "methods_agree_that_the_top_is_above_the_polar_form": "yes", "route": {"r²SCAN+rVV10": "By the form with the cell's two metals shifted opposite ways, with a top on each side of that.", "r²SCAN": "By the form with the cell's two metals shifted opposite ways, with a top on each side of that.", "PBEsol": "By the form with the cell's two metals shifted opposite ways, with a top on each side of that."}, "r²SCAN+rVV10_path": {"note": "The second half is the first one's image.", "distance_over_all_atoms_A": [0.0, 0.04, 0.07, 0.12, 0.18, 0.23], "energy_meV_per_cell": [0.0, 2.3, 7.3, 12.8, 6.7, 4.0], "polar_shift_A": [0.11, 0.1, 0.08, 0.05, 0.01, 0.0], "bonds_at_the_top_A": ["Nb: 1 O at 1.83, 1 O at 2.05, 1 Cl at 2.46, 1 Cl at 2.58, 1 I at 2.75, 1 I at 2.86", "Nb: 1 O at 1.93, 1 O at 1.94, 1 Cl at 2.47, 1 Cl at 2.59, 1 I at 2.75, 1 I at 2.85"], "largest_force_left_at_the_top_eV_per_A": 0.011}}, "other_forms_in_larger_cells": {"search": "The learned potential PET-MAD relaxed 96 shaken starts in cells of 1×1, 2×1 and 1×2, on the polar form's lattice. r²SCAN+rVV10 then roughly relaxed its lowest other forms, which can lead back to one that is listed above.", "r²SCAN+rVV10": [{"cell": "1×2", "energy_over_the_polar_form_meV_per_cell": 1.0, "space_group_within_0.1_A": "P1", "size_of_its_step_V": 1.04, "thickness_A": 4.24}, {"cell": "1×1", "energy_over_the_polar_form_meV_per_cell": 4.0, "space_group_within_0.1_A": "P2", "size_of_its_step_V": 1.04, "thickness_A": 4.24}]}, "r²SCAN+rVV10_structure_relaxed_from_a_polar_start": {"cell_A": [[3.8767, 0.0, 0.0], [0.0, 7.1493, 0.0], [0.0, 0.0, 19.0]], "fractional_positions": {"Nb": "0.0367 0.7880 0.5094; 0.0367 0.2120 0.5094", "O": "0.5087 0.7822 0.5093; 0.5087 0.2178 0.5093", "Cl": "0.0031 0.0000 0.6116; 0.0001 0.5000 0.5916", "I": "0.0095 0.0000 0.3885; 0.9981 0.5000 0.4055"}}, "run_times": ["r²SCAN+rVV10 relaxation in VASP, 5 runs (8 atoms): 807 to 1,715 s each on 16 vCPUs (AMD EPYC, Intel Xeon).", "r²SCAN+rVV10 single point and bands in VASP (8 atoms): 683 s on 32 vCPUs (AMD EPYC).", "r²SCAN+rVV10 relaxation in VASP, 7 runs (8 to 16 atoms): 631 to 1,669 s each on 32 vCPUs (AMD EPYC, Intel Xeon).", "r²SCAN+rVV10 elastic band in VASP, 4 runs (8 atoms): 1,866 to 3,172 s each on 32 vCPUs (AMD EPYC).", "r²SCAN+rVV10 Berry phases in VASP (8 atoms): 1,377 s on 32 vCPUs (AMD EPYC).", "r²SCAN relaxation in VASP, 4 runs (8 atoms): 547 to 7,037 s each on 16 vCPUs (AMD EPYC, Intel Xeon).", "r²SCAN single point and bands in VASP (8 atoms): 487 s on 32 vCPUs (AMD EPYC).", "r²SCAN relaxation in VASP, 7 runs (8 to 16 atoms): 345 to 1,886 s each on 32 vCPUs (AMD EPYC, Intel Xeon).", "r²SCAN elastic band in VASP, 3 runs (8 atoms): 2,055 to 4,128 s each on 32 vCPUs (AMD EPYC, Intel Xeon).", "r²SCAN Berry phases in VASP (8 atoms): 1,298 s on 32 vCPUs (AMD EPYC).", "PBEsol relaxation in VASP, 10 runs (8 to 16 atoms): 268 to 1,848 s each on 16 vCPUs (AMD EPYC, Intel Xeon).", "PBEsol single point and bands in VASP (8 atoms): 199 s on 32 vCPUs (AMD EPYC).", "PBEsol single point and bands with spin–orbit coupling in VASP (8 atoms): 1,016 s on 32 vCPUs (AMD EPYC).", "PBEsol elastic band in VASP, 2 runs (8 atoms): 1,875 to 3,001 s each on 32 vCPUs (AMD EPYC).", "PBEsol Berry phases in VASP (8 atoms): 820 s on 32 vCPUs (AMD EPYC).", "LDA relaxation in VASP, 7 runs (8 atoms): 132 to 1,843 s each on 16 vCPUs (AMD EPYC, Intel Xeon).", "LDA single point and bands in VASP (8 atoms): 436 s on 32 vCPUs (AMD EPYC).", "HSE06 single point in VASP, 4 runs (8 atoms): 936 to 1,667 s each on 32 vCPUs (AMD EPYC, Intel Xeon).", "r²SCAN+rVV10 single points with spin in VASP (8 atoms): 1,153 s on 32 vCPUs (AMD EPYC).", "r²SCAN+rVV10 single points with spin in VASP (8 atoms): 1,814 s on 16 vCPUs (AMD EPYC).", "HSE06 Berry phases in VASP (8 atoms): 1,921 s on 16 vCPUs (Intel Xeon).", "a search for other forms with the learned potential PET-MAD (16 atoms): 70 s on 16 vCPUs (Intel Xeon).", "r²SCAN+rVV10 single points in VASP (16 atoms): 221 s on 32 vCPUs (AMD EPYC).", "r²SCAN+rVV10 single points in VASP (8 atoms): 201 s on 16 vCPUs (AMD EPYC)."]}